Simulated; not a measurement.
{"material": "rock-salt MgO with 4 Be for Mg in 16 formula units, with its cations in a quasi-random order, as a (001) film clamped to the lattice of TiN", "wanted": "its permittivity, soft modes and gap, as a capacitor's dielectric", "series": ["rock-salt MgO with n times 1 Be for Mg, with its cations in a quasi-random order, as a (001) film clamped to the lattice of TiN: the share changes", "rock-salt MgO with 4 Be for Mg in 16 formula units, with its cations in a quasi-random order, as a (hkl) film clamped to the lattice of TiN: the film's plane changes", "rock-salt MgO with 4 Be for Mg in 16 formula units, with its cations in a quasi-random order, as a (001) film clamped to the lattice of an electrode: the electrode changes"], "method": "Plane-wave PAW DFT in VASP 6.6.1 (a patched build, r10), at 0 K and without spin, in a neutral periodic cell, Mg₁₂Be₄O₁₆. It has a cutoff of 600 eV, mostly the GW potentials, a correction for Pulay stress, and 16 k-points, moved a quarter of a step off Γ. Its cations' order is the one in that cell whose pair correlations are nearest to a random alloy's. The learned potential PET-MAD searched for distortions from 33 shaken starts, and PBEsol relaxed its lowest 3 minima and went on from the lowest. As each Be can leave its site in many ways, the stress-free cell at first had three searches, of which a later one replaced the first only if PBEsol put it 3 meV per formula unit lower. As the cell repeats, its added Be atoms form endless rows of sites under 4 Å apart. Each functional relaxed the atoms and the lattice itself, and went on downhill wherever a vibration at Γ was unstable, alone or with a strain, whose stiffness was taken from the learned potential. So only distortions with this cell's period were tried. PBEsol then relaxed the cell again from the lowest minimum of at least eight more searches, each four times as long as the first and from another seed. None ended in another form of this phase that was clearly lower. Lower forms may remain. The film is a bulk cell with no surfaces, which can stretch and shear out of its plane. Its strain is counted from the stress-free cell's lattice in the same functional, with the shear that its dopants' order gives it, and is positive in tension. The electrode gives only its lattice, which is relaxed in that functional without spin. The misfit is between the two crystals' lattices, each averaged to its ideal phase's symmetry. Force constants are by central differences: along all 93 directions in PBEsol, and along the soft and polar ones (21 in r²SCAN+rVV10 and 12 in the LDA) in the others, with PBEsol's between the rest. Optical permittivities and Born charges are by perturbation theory, which VASP doesn't have for meta-GGAs. So each permittivity that is labelled r²SCAN+rVV10 has that functional's structure and forces, but PBEsol's optical part and Born charges on that structure. For fields of 1 MV/cm, the atoms are relaxed at fixed strain under the field's forces on their zero-field Born charges, with the symmetry that the field leaves. Gaps are on a finer mesh through Γ. A hybrid's is for the r²SCAN+rVV10 structure, as PBEsol's gap there plus the hybrid's change from it on a coarse mesh. The dielectric-dependent hybrid is PBE0 with its share of exact exchange set to 1 over PBEsol's mean optical permittivity there.", "definitions": "Permittivities are relative and at fixed strain, for one domain with classical ions at 0 K, and have no part from moving walls, hopping defects or carriers. a, b and c are the conventional axes of the ideal rock-salt structure, as this cell deforms them. Where it shears them, values along a, b and c are along the three perpendicular directions that lie nearest to them. A mean is a third of the trace. A numerical range is for every force constant being 0.1 eV/Å² stiffer or softer, and a permittivity is given as over a value where a direction that carries a dipole is too flat to resolve. The permittivity between two fields is the change in electric displacement over the change in field, each applied to the relaxed cell. An axis's soft mode is the lowest transverse vibration that gives at least a tenth of the ions' permittivity along it, or else the one that gives most. Where several give about a tenth, a slight change in the forces can change which that is. Even with no strain, a film's plane can split equal vibrations, and so their share. A negative frequency is an imaginary one. A polar distortion is one that allows a polarisation which the ions on their ideal sites wouldn't, and may be only a dopant's off-centring. Shifts are from the nearest ideal sites, less the anions' mean shift. Their polarisation has no part from the electrons, and includes that of the atoms that move around a dopant or vacancy, which isn't ferroelectricity. Space groups hold within 0.012 Å, and coordinations are Hoppe's effective ones. A cell's framework is the bonds of the cations on Mg's sites, up to 1.3 times each one's mean length. The cell counts as its phase while it keeps most of the ideal framework's bonds, gains few others, and keeps roughly its shape, so it may be tilted, distorted, or rebuilt around a dopant.", "known_errors": ["Against measurements, where the first method is judged by marks that were set beforehand. In these checks alone, a cell with any polar distortion counts as having a 1/ε of 0, since none of the measured crystals is ferroelectric.", "1/ε of rock-salt oxides at room temperature, in r²SCAN+rVV10, PBEsol and the LDA: 4 values are off by a mean 20%, 32% and 29%, or with signs −18%, −32% and −27% (mark 20%). That passes.", "1/ε between undoped oxides or their axes, in r²SCAN+rVV10, PBEsol and the LDA: 20 changes are off by 23%, 24% and 26% of their mean size (mark 50%); the sign is right in 20, 20 and 20 of 20 (mark 80%). That passes. Scored again afterwards, with each polar cell's own permittivity: 20 changes are off by 24%, 26% and 26% of their mean size; the sign is right in 20, 19 and 20 of 20.", "1/ε with doping or alloying, in rutile, perovskites and MgO, where Al in rutile has only a sign, in r²SCAN+rVV10, PBEsol and the LDA: 7 changes are off by 132%, 122% and 136% of their mean size (mark 50%); the sign is right in 8, 5 and 7 of 10 (mark 80%). That misses. Scored again afterwards, with each polar cell's own permittivity: 7 changes are off by 62%, 72% and 63% of their mean size; the sign is right in 8, 6 and 7 of 10.", "Anatase's soft mode under strain, with no measurement on strained rutile, in r²SCAN+rVV10, PBEsol and the LDA: 3 changes are off by 113%, 121% and 62% of their mean size (mark 50%); the sign is right in 3, 3 and 3 of 3 (mark 100%). That misses.", "The permittivity in a field has no check against measurements for such oxides.", "Undoped oxides' soft modes at room temperature, in r²SCAN+rVV10, PBEsol and the LDA: 11 values are off by a mean 17%, 27% and 15%, or with signs −14%, −27% and −9% (mark 15%). That misses.", "Lattice constants from rutile to RuO₂, IrO₂ and SnO₂, in r²SCAN+rVV10, PBEsol and the LDA: 6 changes are off by 10%, 17% and 16% of their mean size (mark 20%); the sign is right in 6, 6 and 6 of 6 (mark 100%). That passes.", "Undoped oxides' lattice constants at room temperature, in r²SCAN+rVV10, PBEsol and the LDA: 12 values are off by a mean 0.2%, 0.3% and 1.2%, or with signs −0.2%, −0.3% and −1.2% (mark 0.5%). That passes.", "Undoped oxides' optical permittivity, which for the first method is PBEsol's on its structure, in r²SCAN+rVV10, PBEsol and the LDA: 7 values are off by a mean 15%, 16% and 15%, or with signs 15%, 16% and 15% (mark 10%). That misses.", "Undoped oxides' gaps, mostly optical ones, in HSE06, the dielectric-dependent hybrid, r²SCAN+rVV10, PBEsol and the LDA: 18 values are off by a mean 8%, 6%, 29%, 42% and 40%, or with signs −2.6%, 3.0%, −29%, −42% and −40% (mark 10%); 11 changes are off by 38%, 20%, 38%, 48% and 43% of their mean size (mark 50%); the sign is right in 10, 11, 10, 9 and 10 of 11 (mark 80%). That passes.", "Measured films of about Mg₁₃Be₃O₁₆ have a permittivity of 18 (Lee and others), nearly twice MgO's, which this method misses: r²SCAN+rVV10 gives about 9.6, against MgO's 9.5.", "A finer k-mesh moved a soft mode's force constant by up to 0.1 eV/Å² in rutile, anatase and SrTiO₃, which is about 3% of a permittivity of 100, and 30% of one of 1,000. Equivalent axes can differ by as much. Four cases were repeated whole on finer meshes, which moved their gaps by under 1%.", "In the first 63 repeats in Quantum ESPRESSO, with other potentials, PBEsol's 1/ε differed by a median 3%. Soft crystals differed more: KTaO₃'s permittivity was about 330 here and 2,500 there, and BaO's 109 and 75.", "A doped cell is one arrangement, and not an average over them. So the arrangement, and the cell's shape, can decide the sign of a change, and of a trend with the share.", "The learned potential slightly favours polar forms. Of the first 135 cells that were searched again from another seed, two ended lower, by 1 and 4 meV per formula unit. "], "doubts": ["Some of these results are doubtful; see the notes after them."], "static_permittivity_normal_to_the_film": {"r²SCAN+rVV10": 8.9, "PBEsol": 10.0, "LDA": 9.25}, "static_permittivity_along_a_b_c": {"r²SCAN+rVV10": [10.7, 10.3, 8.93], "PBEsol": [10.7, 10.2, 10.1], "LDA": [10.5, 10.1, 9.29]}, "mean_static_permittivity": {"r²SCAN+rVV10": 10.0, "PBEsol": 10.3, "LDA": 9.97}, "principal_static_permittivities": {"r²SCAN+rVV10": [8.6, 9.99, 11.4], "PBEsol": [9.3, 9.78, 11.9], "LDA": [8.7, 9.58, 11.6]}, "optical_permittivity_along_a_b_c": {"PBEsol on the r²SCAN+rVV10 structure": [3.2, 3.19, 3.16], "PBEsol": [3.21, 3.2, 3.18], "LDA": [3.16, 3.15, 3.13]}, "normal to the film": {"static_permittivity's_numerical_range": {"r²SCAN+rVV10": [8.84, 8.96], "PBEsol": [9.94, 10.1], "LDA": [9.18, 9.33]}, "permittivity_between_fields_of_±1_MV_per_cm": {"r²SCAN+rVV10": 8.88, "PBEsol": 10.0, "LDA": 9.25}, "polarisation_gained_in_each_field_uC_per_cm2": {"r²SCAN+rVV10": [0.7, 0.7], "PBEsol": [0.8, 0.8], "LDA": [0.73, 0.73]}, "energy_stored_in_each_field_J_per_cm3": {"r²SCAN+rVV10": [0.34, 0.35], "PBEsol": [0.4, 0.4], "LDA": [0.37, 0.36]}}, "soft_mode_along_a_b_c_per_cm": {"r²SCAN+rVV10": [267, 386, 443], "PBEsol": [380, 414, 379], "LDA": [383, 383, 503]}, "its_share_of_the_ions'_permittivity": {"r²SCAN+rVV10": [0.11, 0.14, 0.07], "PBEsol": [0.07, 0.1, 0.07], "LDA": [0.14, 0.1, 0.1]}, "the_cell's_lowest_and_highest_optical_vibration_per_cm": {"PBEsol": [164, 944]}, "gap_eV": {"r²SCAN+rVV10": 5.37, "PBEsol": 4.45, "LDA": 4.75, "HSE06": 6.34, "dielectric-dependent hybrid": 7.74}, "dielectric-dependent_hybrid's_share_of_exact_exchange": 0.314, "space_group": {"r²SCAN+rVV10": "P1, whose arrangement is itself polar", "PBEsol": "P1, whose arrangement is itself polar", "LDA": "P1, whose arrangement is itself polar"}, "a_b_c_A": {"r²SCAN+rVV10": [4.219, 4.21, 4.131], "PBEsol": [4.197, 4.192, 4.176], "LDA": [4.166, 4.164, 4.109]}, "angles_deg": {"r²SCAN+rVV10": [91.5, 91.4, 88.5], "PBEsol": [91.5, 91.3, 88.6], "LDA": [91.4, 91.2, 88.7]}, "volume_per_formula_unit_A3": {"r²SCAN+rVV10": 18.33, "PBEsol": 18.35, "LDA": 17.81}, "mean_polar_shift_of_Mg_along_a_b_c_A": {"r²SCAN+rVV10": [-0.058, -0.055, 0.066], "PBEsol": [-0.055, -0.05, 0.07], "LDA": [-0.054, -0.05, 0.063]}, "polarisation_of_the_ions'_shifts_by_formal_charges_uC_per_cm2": {"r²SCAN+rVV10": 53.0, "PBEsol": 51.2, "LDA": 51.0}, "as_a_film": {"normal_along_a_b_c": [0.01, 0.01, 1.0], "electrode's_a_A": {"r²SCAN+rVV10": [4.224], "PBEsol": [4.204], "LDA": [4.174]}, "strain_of_a_that_sets_the_plane_percent": {"r²SCAN+rVV10": [1.64], "PBEsol": [0.69], "LDA": [1.23]}, "mean_stress_in_the_plane_GPa": {"r²SCAN+rVV10": 4.1, "PBEsol": 1.6, "LDA": 3.1}, "energy_over_the_stress-free_cell_meV_per_formula_unit": {"r²SCAN+rVV10": 7.8, "PBEsol": 1.3, "LDA": 4.3}}, "what_explains_them_in_r²SCAN+rVV10": {"by_element": {"Be": {"mean_bond_A": 1.596, "shortest_bond_A": 1.549, "coordination": 3.0, "largest_shift_A": 0.98, "mean_PBEsol_born_charge_along_a_b_c_e": [1.85, 1.82, 1.83]}, "Mg": {"mean_bond_A": 2.089, "shortest_bond_A": 1.973, "coordination": 5.7, "largest_shift_A": 0.26, "mean_PBEsol_born_charge_along_a_b_c_e": [1.99, 1.99, 1.97]}, "O": {"largest_shift_A": 0.31, "mean_PBEsol_born_charge_along_a_b_c_e": [-1.95, -1.95, -1.94]}}, "framework's_bonds": {"ideal": 96, "lost": 12, "new": 0}, "valence_edge": {"over_the_mean_potential_at_the_oxygen_cores_eV": 121.48, "elements'_shares": {"O": 0.97}}, "conduction_edge": {"over_the_mean_potential_at_the_oxygen_cores_eV": 126.85, "elements'_shares": {"O": 0.51, "Mg": 0.34, "Be": 0.15}}}, "changes": {"from": "rock-salt MgO with 4 Be for Mg in 16 formula units, with its cations in a quasi-random order, as a (001) film at 0% biaxial strain", "1000 over the static permittivity normal to the film": {"r²SCAN+rVV10": 11.6, "PBEsol": 4.9, "LDA": 8.1, "methods_agree_on_the_sign": "yes"}, "1000 over the mean static permittivity": {"r²SCAN+rVV10": -4.1, "PBEsol": -0.9, "LDA": -1.7, "methods_agree_on_the_sign": "yes"}, "the permittivity between fields of ±1 MV/cm normal to the film": {"r²SCAN+rVV10": -1.03, "PBEsol": -0.6, "LDA": -0.73, "methods_agree_on_the_sign": "yes"}, "the gap, in eV": {"r²SCAN+rVV10": -0.14, "PBEsol": -0.05, "LDA": -0.1, "HSE06": -0.15, "dielectric-dependent hybrid": -0.16, "methods_agree_on_the_sign": "yes"}}, "r²SCAN+rVV10_structure": {"cell_A": [[4.222, 4.209, 4.026], [4.322, 4.319, -4.235], [-4.114, 4.211, -4.135]], "fractional_positions": {"Be": "0.2219 0.9199 0.7443; 0.9942 0.9109 0.9783; 0.9853 0.6451 0.7496; 0.7585 0.3874 0.7661", "Mg": "0.0091 0.2618 0.2445; 0.2480 0.2345 0.0039; 0.9987 0.4942 0.4987; 0.4882 0.2501 0.7569; 0.2588 0.5030 0.2482; 0.2551 0.7662 0.4905; 0.5081 0.0069 0.5128; 0.7639 0.0122 0.2525; 0.7633 0.2467 0.5056; 0.5062 0.7690 0.2552; 0.4975 0.5095 0.9991; 0.7305 0.7621 0.9898", "O": "0.0139 0.0184 0.5008; 0.9742 0.2804 0.7451; 0.0037 0.5219 0.9870; 0.5191 0.0089 0.0211; 0.2735 0.0072 0.2707; 0.5206 0.5010 0.5253; 0.0106 0.7770 0.2210; 0.2257 0.5160 0.7486; 0.2510 0.2804 0.4856; 0.5120 0.2643 0.2540; 0.7563 0.0090 0.7651; 0.4576 0.7875 0.7553; 0.2336 0.7865 0.9855; 0.7480 0.5148 0.2466; 0.7397 0.2830 0.9832; 0.7732 0.7640 0.5089"}}, "notes_on_the_results": {"doubts": ["Since the film keeps the shear of its dopants' order, lengths in its plane differ by up to 1.5% in r²SCAN+rVV10 from those of an unsheared film on that electrode, whose permittivity could differ by tens of percent."]}, "run_times": ["a search with the learned potential PET-MAD, 12 runs (8 to 32 atoms): 23 to 362 s each on 16 vCPUs (AMD EPYC, Intel Xeon).", "a search with the learned potential PET-MAD, 9 runs (32 atoms): 151 to 281 s each on 32 vCPUs (AMD EPYC, Intel Xeon).", "PBEsol relaxation in VASP, 18 runs (32 atoms): 38 to 188 s each on 32 vCPUs (AMD EPYC, Intel Xeon).", "PBEsol forces on displaced atoms in VASP, 28 runs (32 atoms): 297 to 779 s each on 32 vCPUs (AMD EPYC, Intel Xeon).", "r²SCAN+rVV10 relaxation in VASP, 2 runs (32 atoms): 549 to 891 s each on 32 vCPUs (AMD EPYC).", "PBEsol permittivity and Born charges by perturbation theory in VASP, 4 runs (32 atoms): 273 to 288 s each on 32 vCPUs (AMD EPYC, Intel Xeon).", "r²SCAN+rVV10 forces on displaced atoms in VASP, 23 runs (32 atoms): 223 to 621 s each on 32 vCPUs (AMD EPYC, Intel Xeon).", "r²SCAN+rVV10 relaxation under constant forces in VASP, 4 runs (32 atoms): 285 to 650 s each on 32 vCPUs (AMD EPYC).", "PBEsol relaxation under constant forces in VASP, 4 runs (32 atoms): 65 to 648 s each on 32 vCPUs (AMD EPYC, Intel Xeon).", "LDA relaxation in VASP, 2 runs (32 atoms): 98 to 110 s each on 32 vCPUs (AMD EPYC, Intel Xeon).", "LDA forces on displaced atoms in VASP, 6 runs (32 atoms): 40 to 433 s each on 32 vCPUs (AMD EPYC).", "LDA permittivity and Born charges by perturbation theory in VASP, 2 runs (32 atoms): 254 to 324 s each on 32 vCPUs (AMD EPYC).", "LDA relaxation under constant forces in VASP, 4 runs (32 atoms): 47 to 95 s each on 32 vCPUs (AMD EPYC, Intel Xeon).", "PBEsol relaxation in VASP (8 atoms): 242 s on 16 vCPUs (AMD EPYC).", "r²SCAN+rVV10 relaxation in VASP (8 atoms): 572 s on 16 vCPUs (AMD EPYC).", "LDA relaxation in VASP (8 atoms): 211 s on 16 vCPUs (AMD EPYC).", "r²SCAN+rVV10 levels on a fine mesh in VASP (32 atoms): 137 s on 32 vCPUs (AMD EPYC).", "PBEsol levels on a fine mesh in VASP, 3 runs (32 atoms): 101 to 128 s each on 32 vCPUs (AMD EPYC).", "LDA levels on a fine mesh in VASP (32 atoms): 93 s on 32 vCPUs (AMD EPYC).", "HSE06 single point in VASP, 2 runs (32 atoms): 409 to 606 s each on 32 vCPUs (AMD EPYC).", "dielectric-dependent hybrid single point in VASP (32 atoms): 465 s on 32 vCPUs (AMD EPYC)."]}